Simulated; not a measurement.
{"material": "amorphous Nb₀.₉Si₀.₁O₂.₄₅ on monolayer MoS₂", "family": "amorphous insulators on monolayer channels", "design": {"channel": "MoS2", "host": "Nb", "guest": "Si", "share": 0.1, "nitrogen": 0}, "what": "one periodic stack of amorphous Nb₀.₉Si₀.₁O₂.₄₅ and monolayer MoS₂, with two interfaces", "formula": "Mo12Nb28H8O80S24Si3", "method": "A stack is periodic, with one perfect trigonal prismatic sheet of 12 formula units between the two faces of a film of the insulator. The film was melted and quenched alone by the learned potential PET-MAD, with every mass set to 25 u, and four hydrogens on each face, which extra anions balance (two H₂O in an oxide). Restraints kept it within 21 Å, the anions apart, and each hydrogen on an anion near its face. That potential, with D3's dispersion, laid the sheet on the film and set the stack's height. Then r²SCAN+rVV10 relaxed its atoms for up to about eight steps at Γ, and r²SCAN at one other k-point lined up the sheet and the film's middle by the potentials at their atoms. The insulator's edges are medians over 6 cells of the glass alone, which PET-MAD quenched and r²SCAN relaxed. They are from PBE0 with 1/ε∞ of exact exchange, in one snapshot of PET-MAD's zero-point and 300 K vibrations. The sheet is cut from the 2H crystal, as r²SCAN+rVV10 relaxes that. Its edges are the free sheet's in HSE06, each moved as spin–orbit coupling moves r²SCAN's. The code is our DFT code, but for the crystal, the spin–orbit shifts and the glass's ε∞, which are VASP's.", "check_against_measurements": {"summary": "This method failed its check, against 20 barriers for holes by photoemission on MoS₂ and WS₂ of one or more layers. A change of insulator was 1.31 eV off (root mean square), where 0.5 was allowed and predicting no change gives 1.28. The values were 1.0 eV off, and the worst, one each of TiO₂ and ZnO, 2.5 eV. Three changes of channel on silica were 0.95 eV off, against 0.57. Six conduction edges by internal photoemission were from 0.4 eV too low to 1.4 eV too high. These figures are from before hydrogen was tethered to the anions in the melt. The channel's gap, which the barrier for electrons subtracts, is unchecked, as are the density, the permittivity and the bonds.", "properties": {}}, "caveats": ["The barriers rest on the dipoles of the film's faces, which the potential and the assumed amount of hydrogen set, and the standard errors leave that out. The potential feels no long-range field, and nothing keeps a film unpolarised. So a stack's barriers are for the film's middle, between faces whose own can differ by 2 eV. An insulator that is grown on a sheet may meet it quite differently, and its screening of the sheet's gap isn't included.", "A stack has a gap if r²SCAN gives it over 0.3 eV at its one k-point. The others are averaged in, and the mean is unsound if they are the majority.", "By our own rule, a cell is partly crystallised if its cations' strongest Bragg peak is over half a perfect crystal's. Glassy ones have 0.15 to 0.4 of it, and some lie between.", "The hybrid's gaps of these glasses can miss those of real films by about 2 eV either way. Silica's is 9.9 eV against a measured 8.9 (Afanas'ev and Stesmans, 2000).", "The quick quench leaves defects in some films, such as molecules of water, or silicon with under four anions."], "this_stack": {"electron_barrier_ev": 0.701, "hole_barrier_ev": 2.43, "r2scan_gap_at_one_k_point_ev": 1.983}, "mean_of_all_stacks": {"electron_barrier_ev": 0.365, "hole_barrier_ev": 2.767, "percent_with_a_gap": 100.0}, "partly_crystallised": false, "strongest_bragg_peak_of_the_cations": 0.229, "closest_pair_across_without_hydrogen": {"atoms": "S–O", "angstrom": 2.89}, "hydrogens_on_no_anion": 0, "oxygens_with_two_or_more_hydrogens": 2, "silicons_with_under_four_anions": 0, "quench_ps": 14.1, "structure_from_learned_potential": {"lattice_angstrom": [[11.0, 0.0, 0.0], [-5.5, 9.526, 0.0], [0.0, 0.0, 24.571]], "sites_fractional": [["Mo", 0.1777, 0.6802, 0.0697], ["S", 0.8418, 0.3461, 0.0067], ["S", 0.8446, 0.3483, 0.1334], ["Mo", 0.3431, 0.0142, 0.0719], ["S", 0.0097, 0.68, 0.0068], ["S", 0.0108, 0.6814, 0.1313], ["Mo", 0.1764, 0.1817, 0.0707], ["S", 0.8423, 0.8468, 0.0063], ["S", 0.8428, 0.8471, 0.1331], ["Mo", 0.3424, 0.5136, 0.0704], ["S", 0.0103, 0.1809, 0.0068], ["S", 0.0092, 0.1813, 0.1335], ["Mo", 0.5095, 0.8469, 0.0704], ["S", 0.1769, 0.5138, 0.0066], ["S", 0.1758, 0.5139, 0.1333], ["Mo", 0.5087, 0.3484, 0.072], ["S", 0.1781, 0.0149, 0.0083], ["S", 0.1744, 0.0144, 0.134], ["Mo", 0.6757, 0.6804, 0.0702], ["S", 0.3436, 0.3474, 0.0076], ["S", 0.3411, 0.348, 0.1345], ["Mo", 0.8432, 0.014, 0.0701], ["S", 0.5091, 0.6802, 0.007], ["S", 0.5096, 0.6805, 0.1337], ["Mo", 0.6761, 0.1812, 0.0708], ["S", 0.3439, 0.8492, 0.0073], ["S", 0.3429, 0.846, 0.1341], ["Mo", 0.8419, 0.5128, 0.0697], ["S", 0.5084, 0.1834, 0.0096], ["S", 0.5101, 0.1816, 0.1352], ["Mo", 0.009, 0.8478, 0.0698], ["S", 0.6739, 0.5126, 0.0074], ["S", 0.6779, 0.5163, 0.134], ["Mo", 0.0101, 0.3477, 0.0698], ["S", 0.6759, 0.0146, 0.0071], ["S", 0.6768, 0.0141, 0.1336], ["O", 0.5495, 0.158, 0.3984], ["O", 0.0829, 0.0032, 0.5203], ["O", 0.3904, 0.5671, 0.5776], ["O", 0.7689, 0.049, 0.4842], ["O", 0.5175, 0.8901, 0.2609], ["Nb", 0.2089, 0.5452, 0.5587], ["Si", 0.0973, 0.7222, 0.2817], ["O", 0.6509, 0.8811, 0.3809], ["O", 0.6026, 0.8933, 0.6761], ["O", 0.2334, 0.5722, 0.8123], ["O", 0.7058, 0.0962, 0.3216], ["O", 0.7346, 0.515, 0.7654], ["Nb", 0.3974, 0.7453, 0.7985], ["O", 0.0684, 0.3665, 0.5732], ["O", 0.5705, 0.267, 0.5609], ["O", 0.3363, 0.2814, 0.5841], ["Nb", 0.5693, 0.7171, 0.5588], ["Nb", 0.9916, 0.8935, 0.3569], ["Nb", 0.7423, 0.5718, 0.4824], ["O", 0.5083, 0.8339, 0.5861], ["O", 0.187, 0.2133, 0.7665], ["O", 0.8855, 0.3361, 0.4804], ["O", 0.9914, 0.2768, 0.8053], ["O", 0.1695, 0.2494, 0.3933], ["O", 0.6833, 0.3755, 0.6656], ["O", 0.6176, 0.0007, 0.7961], ["O", 0.9846, 0.0484, 0.8405], ["O", 0.4583, 0.453, 0.7529], ["O", 0.7312, 0.7893, 0.6129], ["Nb", 0.7728, 0.1529, 0.757], ["O", 0.833, 0.567, 0.5488], ["O", 0.9505, 0.5026, 0.8549], ["Nb", 0.4473, 0.3278, 0.5298], ["O", 0.2302, 0.7, 0.2903], ["O", 0.6844, 0.7315, 0.7323], ["Nb", 0.8488, 0.504, 0.7027], ["O", 0.4805, 0.1185, 0.2854], ["Nb", 0.6435, 0.2166, 0.3318], ["O", 0.699, 0.673, 0.4256], ["O", 0.0353, 0.6192, 0.7492], ["Nb", 0.6084, 0.6097, 0.3532], ["O", 0.9106, 0.0631, 0.5776], ["O", 0.8843, 0.6924, 0.6908], ["O", 0.1059, 0.475, 0.3959], ["O", 0.0228, 0.7908, 0.5993], ["O", 0.9618, 0.5978, 0.2494], ["O", 0.8038, 0.8049, 0.5158], ["Nb", 0.9894, 0.8758, 0.835], ["O", 0.7773, 0.2066, 0.5884], ["O", 0.2349, 0.8764, 0.6757], ["Nb", 0.9423, 0.9114, 0.5702], ["O", 0.8862, 0.3651, 0.7393], ["O", 0.0442, 0.7715, 0.8796], ["O", 0.2236, 0.2909, 0.8595], ["O", 0.4677, 0.0342, 0.6276], ["O", 0.3797, 0.7692, 0.7257], ["Nb", 0.6679, 0.8912, 0.3009], ["O", 0.4164, 0.5397, 0.3841], ["O", 0.5266, 0.4545, 0.8495], ["O", 0.3809, 0.9056, 0.4738], ["Si", 0.0878, 0.2066, 0.8175], ["Nb", 0.2521, 0.4356, 0.4215], ["O", 0.8182, 0.3738, 0.3624], ["O", 0.1749, 0.9919, 0.4083], ["O", 0.0472, 0.016, 0.3053], ["O", 0.3143, 0.3436, 0.4751], ["Nb", 0.935, 0.4535, 0.4214], ["Nb", 0.4012, 0.8441, 0.6512], ["Nb", 0.511, 0.0756, 0.8383], ["O", 0.674, 0.1507, 0.6995], ["O", 0.7981, 0.7897, 0.3331], ["O", 0.9563, 0.5377, 0.6361], ["Nb", 0.7376, 0.8902, 0.4483], ["Nb", 0.1635, 0.1352, 0.4561], ["Nb", 0.3658, 0.9115, 0.2857], ["O", 0.7295, 0.3469, 0.2588], ["O", 0.9842, 0.9568, 0.6568], ["Si", 0.9785, 0.6292, 0.5812], ["O", 0.0932, 0.627, 0.5412], ["O", 0.262, 0.6794, 0.6224], ["O", 0.5643, 0.768, 0.4868], ["O", 0.5775, 0.5355, 0.5326], ["O", 0.5615, 0.6911, 0.293], ["O", 0.3521, 0.9111, 0.3597], ["O", 0.3671, 0.8759, 0.8372], ["O", 0.3458, 0.1459, 0.4794], ["Nb", 0.6297, 0.5901, 0.7944], ["O", 0.8041, 0.746, 0.8325], ["Nb", 0.3696, 0.3126, 0.8048], ["O", 0.5308, 0.0955, 0.9075], ["Nb", 0.9107, 0.2066, 0.5324], ["O", 0.1881, 0.0289, 0.8827], ["O", 0.531, 0.7031, 0.8191], ["Nb", 0.6305, 0.2103, 0.6212], ["O", 0.6138, 0.46, 0.3339], ["Nb", 0.0605, 0.852, 0.6886], ["Nb", 0.0346, 0.4866, 0.7971], ["Nb", 0.3692, 0.0158, 0.4283], ["O", 0.2501, 0.542, 0.4851], ["O", 0.8538, 0.0482, 0.7297], ["O", 0.7073, 0.2418, 0.8199], ["O", 0.1918, 0.8789, 0.2514], ["O", 0.032, 0.7463, 0.3371], ["O", 0.8178, 0.9713, 0.2526], ["O", 0.4211, 0.1738, 0.8068], ["Nb", 0.7548, 0.8768, 0.6855], ["O", 0.6321, 0.3986, 0.4615], ["O", 0.9346, 0.968, 0.4226], ["O", 0.0642, 0.8967, 0.7656], ["O", 0.0488, 0.2094, 0.4872], ["O", 0.9173, 0.6065, 0.4417], ["H", 0.6622, 0.3474, 0.2338], ["H", 0.9771, 0.596, 0.2106], ["H", 0.9142, 0.9961, 0.2641], ["H", 0.8112, 0.4431, 0.2609], ["H", 0.2014, 0.1203, 0.8935], ["H", 0.0001, 0.6682, 0.876], ["H", 0.2126, 0.9884, 0.9127], ["H", 0.755, 0.3361, 0.8348]]}, "structure_after_r2scan": {"lattice_angstrom": [[11.0, 0.0, 0.0], [-5.5, 9.526, 0.0], [0.0, 0.0, 24.571]], "sites_fractional": [["Mo", 0.2483, 0.7566, 0.0683], ["S", 0.9142, 0.4229, 0.0042], ["S", 0.9159, 0.4235, 0.1311], ["Mo", 0.4152, 0.0905, 0.0685], ["S", 0.0823, 0.7566, 0.0046], ["S", 0.0811, 0.7574, 0.1308], ["Mo", 0.2484, 0.2575, 0.0679], ["S", 0.9149, 0.9236, 0.0038], ["S", 0.9155, 0.9239, 0.1312], ["Mo", 0.4149, 0.5904, 0.068], ["S", 0.0816, 0.2567, 0.0041], ["S", 0.0813, 0.2567, 0.1313], ["Mo", 0.5816, 0.9237, 0.0682], ["S", 0.2486, 0.5908, 0.0042], ["S", 0.2481, 0.5896, 0.1317], ["Mo", 0.5815, 0.4245, 0.0684], ["S", 0.2502, 0.0915, 0.0049], ["S", 0.2476, 0.0903, 0.1317], ["Mo", 0.7485, 0.7573, 0.0677], ["S", 0.4152, 0.4241, 0.0043], ["S", 0.4143, 0.4239, 0.1318], ["Mo", 0.9146, 0.0902, 0.0677], ["S", 0.5815, 0.7573, 0.0043], ["S", 0.5821, 0.757, 0.1315], ["Mo", 0.7481, 0.2566, 0.0682], ["S", 0.4144, 0.9231, 0.005], ["S", 0.4147, 0.9234, 0.1321], ["Mo", 0.9146, 0.5902, 0.0676], ["S", 0.582, 0.2585, 0.0054], ["S", 0.5819, 0.2577, 0.1319], ["Mo", 0.0817, 0.924, 0.0676], ["S", 0.7476, 0.59, 0.0041], ["S", 0.7487, 0.5912, 0.1315], ["Mo", 0.082, 0.4236, 0.0676], ["S", 0.7474, 0.0902, 0.0043], ["S", 0.7485, 0.09, 0.1318], ["O", 0.5292, 0.125, 0.3995], ["O", 0.0586, 0.9751, 0.5215], ["O", 0.3703, 0.5385, 0.58], ["O", 0.7495, 0.0226, 0.4869], ["O", 0.4998, 0.8666, 0.2632], ["Nb", 0.1883, 0.5166, 0.5625], ["Si", 0.0761, 0.7034, 0.2781], ["O", 0.6272, 0.8543, 0.382], ["O", 0.5871, 0.8718, 0.6738], ["O", 0.2169, 0.5728, 0.8094], ["O", 0.6963, 0.0725, 0.3222], ["O", 0.7038, 0.4926, 0.7661], ["Nb", 0.39, 0.7447, 0.8015], ["O", 0.0454, 0.3387, 0.5771], ["O", 0.5478, 0.2384, 0.5612], ["O", 0.3125, 0.2533, 0.5834], ["Nb", 0.5485, 0.6894, 0.56], ["Nb", 0.9708, 0.8673, 0.3577], ["Nb", 0.7229, 0.5502, 0.4832], ["O", 0.4829, 0.8049, 0.5862], ["O", 0.158, 0.1897, 0.7652], ["O", 0.8692, 0.3129, 0.4828], ["O", 0.9703, 0.2608, 0.8041], ["O", 0.141, 0.2218, 0.3958], ["O", 0.6516, 0.3469, 0.6657], ["O", 0.5888, 0.9779, 0.7969], ["O", 0.9617, 0.0321, 0.8423], ["O", 0.4304, 0.443, 0.7531], ["O", 0.7097, 0.7619, 0.6137], ["Nb", 0.7517, 0.1306, 0.7594], ["O", 0.8135, 0.5438, 0.5493], ["O", 0.927, 0.4835, 0.8509], ["Nb", 0.4265, 0.3013, 0.53], ["O", 0.2061, 0.676, 0.287], ["O", 0.6552, 0.7083, 0.7344], ["Nb", 0.8126, 0.4781, 0.7044], ["O", 0.467, 0.0934, 0.2875], ["Nb", 0.6272, 0.1875, 0.334], ["O", 0.6814, 0.6526, 0.4264], ["O", 0.0069, 0.6064, 0.7468], ["Nb", 0.5853, 0.5882, 0.3544], ["O", 0.8921, 0.0374, 0.5803], ["O", 0.8477, 0.6659, 0.6896], ["O", 0.0863, 0.4541, 0.3973], ["O", 0.0019, 0.7654, 0.6009], ["O", 0.943, 0.5875, 0.2428], ["O", 0.7817, 0.778, 0.5171], ["Nb", 0.9669, 0.8593, 0.8362], ["O", 0.7525, 0.1766, 0.5894], ["O", 0.2066, 0.8421, 0.6764], ["Nb", 0.9192, 0.883, 0.5725], ["O", 0.8608, 0.3466, 0.7404], ["O", 0.0222, 0.7521, 0.8787], ["O", 0.2034, 0.276, 0.8572], ["O", 0.4425, 0.0078, 0.6293], ["O", 0.3697, 0.7608, 0.7281], ["Nb", 0.6521, 0.868, 0.3017], ["O", 0.3941, 0.5141, 0.3866], ["O", 0.4986, 0.4271, 0.8483], ["O", 0.3522, 0.8731, 0.4745], ["Si", 0.0645, 0.1889, 0.8175], ["Nb", 0.2287, 0.4093, 0.4233], ["O", 0.7959, 0.349, 0.3663], ["O", 0.1519, 0.966, 0.4093], ["O", 0.0288, 0.9936, 0.3081], ["O", 0.2928, 0.3154, 0.4756], ["Nb", 0.9165, 0.4316, 0.4239], ["Nb", 0.3809, 0.8181, 0.6523], ["Nb", 0.4846, 0.0686, 0.8368], ["O", 0.656, 0.1284, 0.701], ["O", 0.7762, 0.771, 0.3341], ["O", 0.9284, 0.5129, 0.6388], ["Nb", 0.717, 0.8647, 0.449], ["Nb", 0.1404, 0.1076, 0.458], ["Nb", 0.3448, 0.8859, 0.2864], ["O", 0.7122, 0.3262, 0.2622], ["O", 0.9612, 0.9263, 0.6597], ["Si", 0.9569, 0.6036, 0.5833], ["O", 0.0747, 0.6008, 0.5452], ["O", 0.2418, 0.6467, 0.6276], ["O", 0.543, 0.7406, 0.4882], ["O", 0.5564, 0.5097, 0.5334], ["O", 0.5399, 0.6669, 0.2936], ["O", 0.3241, 0.883, 0.3601], ["O", 0.3482, 0.8667, 0.841], ["O", 0.3232, 0.1171, 0.4802], ["Nb", 0.6045, 0.5734, 0.7986], ["O", 0.7811, 0.7254, 0.8339], ["Nb", 0.343, 0.2934, 0.7998], ["O", 0.4805, 0.105, 0.9044], ["Nb", 0.8896, 0.1811, 0.5351], ["O", 0.1722, 0.0114, 0.8786], ["O", 0.5101, 0.6851, 0.8248], ["Nb", 0.6061, 0.1826, 0.6223], ["O", 0.5966, 0.4429, 0.3346], ["Nb", 0.0331, 0.8154, 0.6915], ["Nb", 0.0177, 0.4763, 0.7939], ["Nb", 0.3457, 0.9866, 0.4293], ["O", 0.2253, 0.5094, 0.4882], ["O", 0.8278, 0.0211, 0.7326], ["O", 0.6902, 0.2177, 0.8246], ["O", 0.176, 0.8648, 0.2522], ["O", 0.0056, 0.7189, 0.334], ["O", 0.797, 0.9413, 0.2509], ["O", 0.4031, 0.1591, 0.7954], ["Nb", 0.7359, 0.8511, 0.687], ["O", 0.6129, 0.3758, 0.4625], ["O", 0.9122, 0.9417, 0.4244], ["O", 0.0371, 0.8733, 0.7669], ["O", 0.0277, 0.1813, 0.4907], ["O", 0.8991, 0.5855, 0.4435], ["H", 0.647, 0.3217, 0.2347], ["H", 0.959, 0.5472, 0.2104], ["H", 0.8942, 0.9708, 0.2618], ["H", 0.7834, 0.4247, 0.2677], ["H", 0.1904, 0.1021, 0.8925], ["H", 0.9755, 0.6488, 0.874], ["H", 0.2146, 0.9746, 0.9035], ["H", 0.7425, 0.3131, 0.839]]}, "definitions": "The barrier for holes is the channel's valence edge less the insulator's, and that for electrons is the insulator's conduction edge less the channel's. By our own rule, the glass's valence edge passes over one filled level for every 20 anions, which in oxides usually puts it 0.2 to 0.7 eV under the highest, and with nitrogen can put it further. Its conduction edge passes over up to as many empty levels that are spread over fewer than ten atoms.", "run_times": ["r²SCAN and HSE06 on the channel in our DFT code, 2 runs (3 to 12 atoms): 8 to 30 s each on 16 vCPUs (AMD EPYC, Intel Xeon).", "melt, quench and vibrations of the glass with PET-MAD, 6 runs (100 atoms): 766 to 1,734 s each on 4 vCPUs (AMD EPYC, Intel Xeon).", "r²SCAN relaxation of the glass in our DFT code, 6 runs (100 atoms): 225 to 1,044 s each on 16 vCPUs (AMD EPYC, Intel Xeon).", "levels of the glass in our DFT code, once with HSE06 and twice with dielectric-dependent PBE0, 6 runs (100 atoms): 267 to 774 s each on 16 vCPUs (AMD EPYC, Intel Xeon).", "melt and quench of the film with PET-MAD, 16 runs (119 atoms): 1,344 to 2,400 s each on 4 vCPUs (AMD EPYC).", "relaxation of the sheet on the film with PET-MAD and D3, 16 runs (155 atoms): 226 to 376 s each on 4 vCPUs (AMD EPYC, Intel Xeon).", "r²SCAN+rVV10 relaxation of the stack in our DFT code, 16 runs (155 atoms): 56 to 129 s each on 16 vCPUs (AMD EPYC, Intel Xeon)."]}